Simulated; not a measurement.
{"formula": "BaSrMnSe3", "space_group": "Pnma", "property": "refractive index and optical absorption", "method": {"name": "r²SCAN+rVV10 by independent particles, moved to HSE06's gap, without excitons, local fields, phonons or spin–orbit coupling", "program": "dft", "known_error": "We have no test on magnets, and in our tests on 54 other crystals with direct gaps over 1.2 eV, it missed the refractive index measured below the gap by 3% on average."}, "notes": ["In a magnet one shift for all transitions is crude, and those within an ion's own shell, which colour many such crystals, are missing.", "The onsets share the error of HSE06's gap. In our tests on eight chalcogenides of divalent manganese, HSE06 missed the measured gap by 0.3 eV on average, and was about 1 eV too narrow in the one oxide.", "The remaining notes are on the crystal's structure and ground state.", "Without a U, the gap in r²SCAN+rVV10 of a compound with moments on an open d shell can be several times too narrow.", "r²SCAN+rVV10 can choose the wrong magnetic order, or give one to a crystal that really has none."], "caution": "Some of these results are doubtful; see the notes after them.", "values": {"refractive_index_at_long_wavelengths": 2.33, "electronic_permittivity": 5.42, "refractive_index_at_589_nm": 2.47, "birefringence_at_long_wavelengths": 0.003, "birefringence_at_589_nm": 0.008, "abbe_number": null, "onset_of_direct_absorption_at_1_per_μm_eV": 3.04, "onset_above_band_gap_eV": 0.49, "onset_of_direct_absorption_at_10_per_μm_eV": 3.47, "direct_absorption_at_589_nm_per_μm": 0, "efficiency_of_an_ideal_solar_cell_0.5_μm_thick_by_direct_absorption_percent": 4.2}, "structure": {"cell": {"a": 8.972, "b": 4.302, "c": 17.705}, "sites": [["Ba", "4c", 0.2396, 0.25, 0.0408], ["Sr", "4c", 0.0774, 0.25, 0.7821], ["Mn", "4c", 0.1286, 0.25, 0.3639], ["Se", "4c", 0.0048, 0.25, 0.6016], ["Se", "4c", 0.1854, 0.25, 0.226], ["Se", "4c", 0.3823, 0.25, 0.4206]], "relaxed_in": "r²SCAN+rVV10", "starting_structure": "a calculated one from the Open Quantum Materials Database"}, "ground_state": {"method": "r²SCAN+rVV10", "program": "dft", "energy_above_hull_meV_per_atom": 12, "magnetic_order": "antiferromagnetic"}, "notes_on_the_results": {"notes": ["Every transition is moved up by 0.70 eV, which makes the least direct gap 2.55 eV, as in HSE06. That is also its band gap.", "The transition across r²SCAN+rVV10's least direct gap is forbidden or nearly so: its Kane energy 2|p|²/m is under 0.01 eV. The first transition at that point whose mean Kane energy is 1 eV or more lies 0.99 eV higher.", "Direct absorption that is under 1 per μm, but can still matter in a thick piece, begins at the least direct gap of 2.55 eV.", "Some polarisation reaches 1 per μm at 2.99 eV, and at 3.08 eV all of them do, a spread of 0.09 eV. By axis, it is first reached at 2.99 eV along a, 3.08 eV along b and 3.04 eV along c.", "Up to 10 eV, the mean ε₂, smoothed by 0.1 eV, has a peak of 7.7 at 7.1 eV.", "The mean index rises by 0.1305 from 656 to 486 nm, for an Abbe number of 11.3, which doesn't count, since the crystal absorbs at or near those wavelengths.", "Sunlight (AM1.5G) offers 5.6 mA/cm² above the band gap of 2.55 eV, of which a film 500 nm thick on a mirror, with no reflection at its front, absorbs 2.0. With only the radiative loss of a perfect absorber with that gap, a film's efficiency would be 4.2%.", "The order of its spins splits polarisations that the given structure makes alike, so the spread of the onsets is unsure, and the birefringence may owe something to that order."]}, "run_times": {"this_property": ["HSE06 single point with band energies (48 atoms, 4 k-points, bands at 1 k-point, spin-polarised): 76 s on 32 vCPUs (AMD EPYC).", "r²SCAN+rVV10 single point with independent-particle optics (48 atoms, 36 k-points, 18-point k-mesh for the optics, 692 bands, k·p interpolation between the k-points, spin-polarised): 8.8 min on 16 vCPUs (AMD EPYC).", "r²SCAN+rVV10 single point with independent-particle optics (48 atoms, 36 k-points, 1 k-point for the optics, 207 empty bands, spin-polarised): 5.0 min on 16 vCPUs (AMD EPYC).", "Together these used 4.4 vCPU-hours."]}}